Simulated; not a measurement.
{"formula": "Ba2Pt4In3Ge", "space_group": "P-4m2", "property": "plasma frequency and Fermi velocity", "method": {"name": "r²SCAN", "program": "The DFT code and BoltzTraP2 26.3.1", "known_error": "In our tests on 28 metals, its plasma frequencies missed the measured ones by 13% in the median and were mostly too high, most of all in the magnets Fe and FeSn, at 1.7 and 2.6 times the measured."}, "notes": ["BoltzTraP2 interpolated the bands from 228 irreducible k-points. The sums over the Fermi surface are at 300 K, without spin–orbit coupling. The plasma frequency is Drude's, unscreened. All electrons are taken to have one mean free path λ, which isn't calculated. Correlations that make electrons heavier are left out."], "structure": {"cell": {"a": 4.785, "c": 10.347}, "sites": [["Ba", "2g", 0, 0.5, 0.2443], ["Pt", "1a", 0, 0, 0], ["Pt", "1b", 0.5, 0.5, 0], ["Pt", "2g", 0, 0.5, 0.6122], ["In", "1c", 0.5, 0.5, 0.5], ["In", "2g", 0, 0.5, 0.8756], ["Ge", "1d", 0, 0, 0.5]], "relaxed_in": "r²SCAN", "starting_structure": "a calculated one from the Alexandria database"}, "values": {"plasma_frequency_eV": 3.83, "rms_fermi_velocity_1e5_m_per_s": 5.28, "resistivity_times_mean_free_path_1e-16_ohm_m2": 19.1, "lowest_plasma_frequency_eV": 2.32, "highest_plasma_frequency_eV": 4.39, "resistivity_times_mean_free_path_along_best_axis_1e-16_ohm_m2": 14.8, "resistivity_times_mean_free_path_along_worst_axis_1e-16_ohm_m2": 45.7}, "ground_state": {"method": "r²SCAN", "program": "dft", "energy_above_hull_meV_per_atom": 61, "magnetic_order": "none"}, "notes_on_the_results": {"notes": ["The plasma frequency is 4.39 eV in the ab plane and 2.32 along c, with a root mean square of 3.83. On their own k-mesh, these sums have 0.48 states per eV and atom at the Fermi level.", "The resistivity times λ is 14.8 × 10⁻¹⁶ Ω m² in the ab plane and 45.7 along c, with a harmonic mean of 19.1."]}, "run_times": {"this_property": ["r²SCAN single point with band energies (10 atoms, 192 k-points, bands at 40 k-points): 56 s on 4 vCPUs (Intel Xeon).", "r²SCAN single point with band energies, 4 runs (10 atoms, 192 k-points): from 27 s (bands at 105 k-points) to 63 s (bands at 320 k-points) on 16 vCPUs (Intel Xeon), summing to 2.8 min.", "BoltzTraP2, band interpolation and Boltzmann transport, 3 runs (10 atoms, 10 bands): from 3 s (105 irreducible k-points) to 4 s (228 irreducible k-points) on 4 vCPUs (AMD EPYC), summing to 11 s.", "Together these used 49 vCPU-minutes."]}}